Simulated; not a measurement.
{"fragment": "SiC", "formula": "SiC", "face": "NbSi₂(10-12)", "about": "Part of a survey of atoms and small clusters of C, B, Si and P, some with N or O, which a precursor or co-reactant might leave in the thermal atomic layer deposition of NbSi2 on itself. The slab was cut from the crystal at rev-vdW-DF2's lattice (a = 4.810, c = 6.607 Å), and is 7.6 Å thick, with its lowest 52% of atoms held and Si outermost. In rev-vdW-DF2 it had the lowest surface energy, by only 1 to 3%, of 24 endings of 6 low-index faces that aren't polar, each in its smallest cell, at chemical potentials midway between those of the film's equilibria with its two neighbouring solids. In rev-vdW-DF2's tests of this slab with Cl, CO and an adatom, a finer k-mesh than the energies' moved an energy of adsorption by up to 0.006 eV (0.5%), a wider cell (where the site was the same) by 0.01 eV (1.0%), and more held layers by 0.03 eV (2.5%), where the percentages are of those energies' mean size.", "method": "Plane-wave PAW DFT. rev-vdW-DF2 made the structures and vibrations, from starts that learned potentials proposed, and r²SCAN+rVV10, optB88-vdW and RPBE are single points on those structures. optB88-vdW is close kin to rev-vdW-DF2, so their agreement shows little, and RPBE has no dispersion, so it binds large fragments too weakly. A star marks what is adsorbed. Each fragment is alone in its cell on a clean face, where a film that grows is crowded and rough. Energies are electronic, with no zero-point energy unless they say so. The slab is Nb27Si60, with its lowest 45 atoms held, in a cell of 1.53 nm² by 22.5 Å, with a dipole correction. Its k-mesh is 2×2 shifted for structures and 3×3 shifted for energies, which are extrapolated from a Gaussian smearing of 0.2 eV. Each energy had a search for lower electronic states. rev-vdW-DF2's also tested for a magnet, and the other methods have spin only where it found one. Free molecules and solids were relaxed in rev-vdW-DF2 too, in cells and meshes of their own, and each method has one cutoff for them and the slab. Atoms count as bonded within 1.22 times the sum of their covalent radii plus 0.1 Å, and hollows of different stacking aren't told apart. Wavenumbers are with the slab held still, so by the reduced mass the stretch of a bond to one of its atoms is too low, by up to about half where that atom is much the lighter.", "search": "The learned potential PET-MAD relaxed 40 starts, which were made by docking it at random sites. It then tried 16 changes to the lowest. Another learned potential relaxed 48 more starts. DFT relaxed 3 of the proposed structures.", "known_errors": ["Against 9 binding energies of H, O and small molecules on Ru, Rh and Ir, derived from measurements, the mean absolute error was 0.33 eV (29% of the mean size) in rev-vdW-DF2, 0.49 (43%) in r²SCAN+rVV10, 0.33 (29%) in optB88-vdW and 0.29 (25%) in RPBE. In rev-vdW-DF2, all of them were too strong. RPBE's error is mostly that of NH₃ and two alkanes, which it binds too weakly or not at all. In rev-vdW-DF2, 7 differences between them of over 0.2 eV (0.61 on average) were 25% off, and 100% had the right sign. So rev-vdW-DF2 missed our pass mark (0.2 eV and 25%, with differences under 50% off and 85% right in sign). Trends between faces are barely tested. No measured case had a halogen, a precursor or a large ligand, or was on Mo or a compound.", "No measured case had B, Si, P, a bare cluster or a C–C scission, and the error in an energy of formation grows with each atom.", "A random 75 early fragments were searched again, about three times as hard and from another seed. In rev-vdW-DF2 that found a state over 0.1 eV lower (3% of a mean formation energy) in 6 of them, by at most 0.8 eV. The larger ones among them had had about 50 to 65 starts on PET-MAD, where later ones have 112."], "formation_energy_eV": {"reaction": "CH4(g) + SiH4(g) → SiC* + 4 H2(g)", "rev-vdW-DF2": 0.55, "r²SCAN+rVV10": 0.77, "optB88-vdW": 0.65, "RPBE": 1.17, "range": "0.62 eV, 79% of their mean size (0.22 eV without RPBE)", "signs": "agree"}, "in_rev-vdW-DF2": {"bonded": "C to 1 Nb and 2 Si; Si to 2 Nb and 1 Si", "bonds_to_the_slab_Å": {"C1–Si(s)": [1.87, 1.89], "C1–Nb(s)": [2.3], "Si2–Si(s)": [2.44], "Si2–Nb(s)": [2.61, 2.68]}, "own_bonds_Å": {"C1–Si2": 1.86}, "bader_charge_e": -1.77, "bader_charges_e": {"C1": -2.34, "Si2": 0.57}, "work_function_eV": {"clean": 4.98, "with_it": 4.92}, "d_band_centre_of_the_bonded_atoms_when_clean_eV": 0.6, "largest_move_of_a_slab_atom_Å": 0.5, "wavenumbers_cm-1": "183 250 301 438 628 761", "poses_and_their_eV_above_it_on_the_structures_mesh": [["C to 1 Nb and 2 Si; Si to 2 Nb and 1 Si", 0.0], ["C to 2 Nb and 1 Si; Si to 2 Nb and 2 Si", 0.12], ["C to 2 Nb and 1 Si; Si to 1 Nb and 2 Si", 0.33]], "structure_Å": "C1 0.00 0.00 0.32; Si2 1.18 -1.41 0.62; Nb(s) -0.24 -1.20 -1.64; Si(s) 0.72 1.45 -0.61; Si(s) -1.88 0.07 0.17; Nb(s) 2.83 -2.35 -1.17; Si(s) 0.29 -3.50 -0.27"}, "run_times": ["a search for a fragment's poses with the learned potential PET-MAD (89 atoms): 218 s on 16 vCPUs (AMD EPYC).", "relaxations with a learned potential, and not DFT (89 atoms): 6 s on one shared H100.", "rev-vdW-DF2 relaxation of a slab, 4 runs (87 to 89 atoms): 33 to 113 s each on 16 vCPUs (AMD EPYC, Intel Xeon).", "rev-vdW-DF2 single point on a slab, with a search for lower electronic states, 3 runs (87 to 89 atoms): 16 to 430 s each on 16 vCPUs (AMD EPYC, Intel Xeon).", "r²SCAN+rVV10 single point on a slab, with a search for lower electronic states, 2 runs (87 to 89 atoms): 126 to 202 s each on 16 vCPUs (AMD EPYC).", "optB88-vdW single point on a slab, with a search for lower electronic states, 2 runs (87 to 89 atoms): 36 to 458 s each on 16 vCPUs (AMD EPYC, Intel Xeon).", "RPBE single point on a slab, with a search for lower electronic states, 2 runs (87 to 89 atoms): 31 to 38 s each on 16 vCPUs (AMD EPYC).", "rev-vdW-DF2 force constants of an adsorbate by finite differences in the DFT code (89 atoms): 195 s on 16 vCPUs (AMD EPYC)."]}